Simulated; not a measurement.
{"formula": "Tl3Pb2BiSe6", "space_group": "C2/m", "property": "optical response and colour of a metal", "method": {"name": "r²SCAN+rVV10", "program": "dft", "known_error": "In our tests on 21 metals, its reflectance near 633 nm missed the measured one by 4 percentage points in the median, but by 19 to 28 in copper, TiN and AuAl₂, and in an earlier test by 38 in VN."}, "notes": ["The spectrum is that of independent particles, without local fields or spin–orbit coupling. The free electrons' damping isn't calculated, but taken as 0.1 eV. The transitions between bands are smeared by 0.1 eV, and their lifetimes, which would smooth peaks and dips, are left out.", "A reflectance is a flat surface's at normal incidence, and the colour is that of its mirror reflection in daylight. They and ε are means over polarisations. The film is free-standing and has that mean ε, and the sunlight is AM1.5G. The sphere is far smaller than the wavelength, and a value for a range is a mean over photon energy. The dip is the lowest clear local minimum from 390 to 750 nm, and its place is only rough.", "The lowest plasmon is taken as the first energy at which ε₁ rises through zero with an ε₂ under 2, or under 5 if that zero is sharp. The strongest peak of energy loss can lie far higher."], "values": {"unscreened_plasma_energy_of_free_electrons_eV": 3.46, "least_unscreened_plasma_energy_over_polarisations_eV": 3.35, "polarisation_of_plasmon_and_onset": "none, as they are those of the mean ε", "lowest_plasmon_eV": 1.02, "interband_onset_eV": null, "width_of_clear_window_above_plasmon_eV": 0.0, "reflectance_percent": {"450 nm": 48, "550 nm": 43, "633 nm": 35, "650 nm": 34}, "permittivity_at_633_nm": {"ε1": 11, "ε2": 8.0}, "dip_in_reflectance": {"wavelength_nm": 680, "reflectance_percent": 32}, "interband_ε2": {"0.5 eV": 16, "0.75 eV": 7.7, "1 eV": 2.9, "1.25 eV": 3.9, "1.5 eV": 18, "2 eV": 8.4, "3 eV": 20, "5 eV": 5.3}, "colour_CIELAB": {"L*": 71, "a*": -4, "b*": -6, "C*": 7}, "sunlight_absorbed_by_an_opaque_piece_percent": 55, "daylight_through_a_10_nm_film_percent": 31, "width_of_hyperbolic_range_eV": 0.0, "absorption_of_a_small_sphere_in_water_um2_per_um3": {"400 to 700 nm": 9.1, "700 to 1350 nm": 7.8}, "mean_interband_ε2_from_800_to_2500_nm": 8.2}, "structure": {"cell": {"a": 7.443, "b": 12.851, "c": 7.524, "beta": 109.19}, "sites": [["Tl", "2a", 0, 0, 0], ["Tl", "4g", 0, 0.3312, 0], ["Pb", "4h", 0, 0.1658, 0.5], ["Bi", "2d", 0, 0.5, 0.5], ["Se", "4i", 0.2559, 0, 0.7409], ["Se", "8j", 0.2413, 0.337, 0.7364]], "relaxed_in": "r²SCAN+rVV10", "starting_structure": "a calculated one from the Alexandria database"}, "ground_state": {"method": "r²SCAN+rVV10", "program": "dft", "energy_above_hull_meV_per_atom": 36, "magnetic_order": "none"}, "notes_on_the_results": {"notes": ["The free electrons' plasma energy is 3.46 eV (3.5 at 3° from c, 3.5 nearly perpendicular to the bc plane and 3.4 along b). With the transitions between bands, the lowest plasmon lies at 1.02 eV, where the mean ε₁ rises through zero and ε₂, with the free electrons' part, is 3.8. With such a loss a zero counts only if its width is under a fifth of its energy, and this one's width is 0.15 eV, which depends on the assumed damping.", "Up to 8 eV, the mean ε₂ of the transitions between bands has local peaks of 19 at 1.5 eV, 21 at 3.2 eV and 4.3 at 7.7 eV. It is already over 1 at 0.3 eV, the lowest energy that is looked at, so no onset is given. It is over 1 at the plasmon, so no clear window, in which it would stay under 1, opens there.", "Between 0.5 and 5 eV, a small sphere of it in water absorbs with its most prominent peak at 0.97 eV, where its cross-section for each volume is 22 μm² per μm³ and ε is −2.8 + 4.3i for the polarisation that absorbs most. By 5 eV that cross-section has risen further, to 99. The sphere's plasmon needs ε₁ near −3.5 and a small ε₂.", "From 7.60 eV to 7.68 eV, ε₁ is negative for one polarisation and positive for another, and that is the widest of several such stretches. But to count as hyperbolic it has to be larger in size than ε₂ in both, and no such range is 0.05 eV wide. Within that stretch it comes nearest at 7.65 eV, where ε is −0.28 + 4.1i at 31° from a and 0.30 + 4.6i at 50° from c."]}, "run_times": {"this_property": ["r²SCAN+rVV10 single point with independent-particle optics (12 atoms, 192 k-points, 96-point k-mesh for the optics, 183 bands, k·p interpolation between the k-points): 1.7 min on 16 vCPUs (Intel Xeon)."]}}